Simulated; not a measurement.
{"formula": "TiMoGaC", "space_group": "P6_3mc", "property": "plasma frequency and Fermi velocity", "method": {"name": "r²SCAN", "program": "The DFT code and BoltzTraP2 26.3.1", "known_error": "In our tests on 28 metals, its plasma frequencies missed the measured ones by 13% in the median and were mostly too high, most of all in the magnets Fe and FeSn, at 1.7 and 2.6 times the measured."}, "notes": ["BoltzTraP2 interpolated the bands from 364 irreducible k-points. The sums over the Fermi surface are at 300 K, without spin–orbit coupling. The plasma frequency is Drude's, unscreened. All electrons are taken to have one mean free path λ, which isn't calculated. Correlations that make electrons heavier are left out."], "structure": {"cell": {"a": 3.044, "c": 13.218}, "sites": [["Ti", "2b", "1/3", "2/3", 0], ["Mo", "2b", "1/3", "2/3", 0.3246], ["Ga", "2b", "1/3", "2/3", 0.6636], ["C", "2a", 0, 0, 0.414]], "relaxed_in": "r²SCAN", "starting_structure": "a calculated one from the Open Quantum Materials Database"}, "values": {"plasma_frequency_eV": 3.78, "rms_fermi_velocity_1e5_m_per_s": 4.22, "resistivity_times_mean_free_path_1e-16_ohm_m2": 15.1, "lowest_plasma_frequency_eV": 2.74, "highest_plasma_frequency_eV": 4.2, "resistivity_times_mean_free_path_along_best_axis_1e-16_ohm_m2": 12.4, "resistivity_times_mean_free_path_along_worst_axis_1e-16_ohm_m2": 26.6}, "ground_state": {"method": "r²SCAN", "program": "dft", "energy_above_hull_meV_per_atom": 18, "magnetic_order": "none"}, "notes_on_the_results": {"notes": ["The plasma frequency is 4.20 eV in the ab plane and 2.74 along c, with a root mean square of 3.78. On their own k-mesh, these sums have 0.41 states per eV and atom at the Fermi level.", "The resistivity times λ is 12.4 × 10⁻¹⁶ Ω m² in the ab plane and 26.6 along c, with a harmonic mean of 15.1."]}, "run_times": {"this_property": ["r²SCAN single point with band energies, 2 runs (8 atoms, 507 k-points): 14 s (bands at 81 k-points) and 18 s (bands at 156 k-points) on 4 vCPUs (AMD EPYC).", "r²SCAN single point with band energies, 3 runs (8 atoms, 507 k-points): from 9 s to 11 s (both of those: bands at 320 k-points) on 16 vCPUs (AMD EPYC), summing to 30 s.", "BoltzTraP2, band interpolation and Boltzmann transport, 3 runs (8 atoms, 4 bands): from 5 s (81 irreducible k-points) to 7 s (364 irreducible k-points) on 4 vCPUs (AMD EPYC), summing to 17 s.", "Together these used 11 vCPU-minutes."]}}